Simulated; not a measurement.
{"formula": "CoPd2Te6", "space_group": "C2/m", "property": "orbital make-up of the electronic states", "method": {"name": "r²SCAN+rVV10, with Löwdin's projections of the states", "program": "our DFT code", "known_error": "In our tests on 61 crystals, our DFT code and VASP agreed within 0.05 eV on a centre and 1 point on a share nine times in ten, but another choice of orbitals often changes a share by 10 to 60% of itself, and typically moves a centre by 0.1 eV, or by 0.3 for an early metal's d and 0.7 for a metal's p."}, "notes": ["Our DFT code projects the states on free atoms' orbitals, made orthogonal by Löwdin's method, and our own script averages over energy, so counts and shares are approximate.", "A shell's centre is the mean energy of the middle 80% of its filled states, over all its element's atoms, and its marks are the means around their 10% and 90% points. Its count includes its share of the bonds, so a formally empty shell has one too.", "Energies are from the Fermi level, and states are counted down to −12 eV, or −17 for Te 5s and Te 5p. A shell may have gaps between its marks, so its centre is a mean and needn't be a level. Weight in a distant band can pull a mark far out, and the centre too.", "Densities of states are of both spins, and are converged to about 5%, except beside narrow peaks and in dips. Those at the Fermi level are averaged over about 0.1 eV, so beside a steep edge they take in its tail.", "The rest of the states lies in shells that aren't named, such as most elements' outer s, or in no orbital, as between the atoms. Most metals' empty p shells aren't projected on, so their neighbours' counts and shares take in part of that weight.", "These states are calculated without spin–orbit coupling, which would split Te 5p."], "values": {"filled_shells": {"Co 3d": {"electrons_per_atom": 8.0, "centre_eV": -1.73, "lower_mark_eV": -3.5, "upper_mark_eV": -0.8}, "Pd 4d": {"electrons_per_atom": 9.1, "centre_eV": -3.94, "lower_mark_eV": -5.5, "upper_mark_eV": -2.4}, "Te 5s": {"electrons_per_atom": 1.9, "centre_eV": -11.68, "lower_mark_eV": -13.0, "upper_mark_eV": -7.1}, "Te 5p": {"electrons_per_atom": 4.1, "centre_eV": -3.45, "lower_mark_eV": -5.9, "upper_mark_eV": -0.9}}, "states_at_the_fermi_level_per_eV_per_atom": 0.33, "mean_states_per_eV_per_atom_in_ranges_from_the_fermi_level": {"−1.5 to 0 eV": 0.74, "−0.3 to 0 eV": 0.3, "0 to 0.3 eV": 0.4, "0 to 1.5 eV": 0.53}, "shares_at_the_fermi_level_percent": {"Te 5p": 66, "Co 3d": 14, "Pd 4d": 12, "Te 5s": 4, "the rest": 4}, "states_at_the_fermi_level_per_eV_per_atom_of_its_element": {"Co 3d": 0.41, "Pd 4d": 0.19, "Te 5s": 0.021, "Te 5p": 0.33}}, "structure": {"cell": {"a": 12.552, "b": 3.952, "c": 8.682, "beta": 94.02}, "sites": [["Co", "2a", 0, 0, 0], ["Pd", "4i", 0.3353, 0, 0.67], ["Te", "4i", 0.1342, 0, 0.5321], ["Te", "4i", 0.189, 0, 0.1256], ["Te", "4i", 0.4684, 0, 0.1818]], "relaxed_in": "r²SCAN+rVV10", "starting_structure": "a calculated one from the Alexandria database"}, "ground_state": {"method": "r²SCAN+rVV10", "program": "our DFT code", "energy_above_hull_meV_per_atom": 11, "magnetic_order": "none"}, "notes_on_the_results": {"notes": ["Within 1.5 eV of the Fermi level the density of states, per eV and atom and averaged over about 0.1 eV, is highest (1.28) at −1.35 eV. Within 1.5 eV of the Fermi level it is lowest (0.30) at −0.15 eV.", "The remaining notes are on the crystal's structure and ground state.", "The crystal lies 11 meV per atom above another structure of this formula, one built by analogy with a form of Pd₂AuTe₆, in space group P-31m."]}, "run_times": {"this_property": ["Our DFT code, r²SCAN+rVV10 single point with density of states (9 atoms, 400 k-points, 2,312-point k-mesh for the density of states): 55 s on 16 vCPUs (AMD EPYC)."]}}